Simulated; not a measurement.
{"title": "A matched pair for the selective deposition of Mo: MoCp₂H₂, with AcOH as the inhibitor, on W(110) and on Si₃N₄", "precursor": "MoCp₂H₂ [bis(cyclopentadienyl)dihydridomolybdenum]", "inhibitor": "AcOH [acetic acid]", "co-reactant": "H₂ [hydrogen]", "series": ["Selective deposition: each precursor, after AcOH [acetic acid], on two surfaces. The first is bare W(110), and the second is amorphous Si₃N₄ with 4.3 NH₂ and 4.3 NH per nm²", "Selective deposition: MoCp₂H₂ [bis(cyclopentadienyl)dihydridomolybdenum], after each inhibitor, on two surfaces. The first is bare W(110), and the second is amorphous Si₃N₄ with 4.3 NH₂ and 4.3 NH per nm²"], "method": "Plane-wave PAW DFT, on periodic slabs. Learned potentials quenched any glass and proposed the poses and paths, and r²SCAN+rVV10 refined the lowest, so it gives the structures, bond lengths and charges. The other functionals' energies are single points on those structures, with hybrids only where the slab has a gap. A lower pose or path may exist, and only a few sorts of first reaction were searched. On a layer those were up to three sorts at what is left of the surface, and one attack on the inhibitor.", "known_errors": "Such calculations failed our test of whether they predict a measured selectivity. A kinetic rule, which we fixed beforehand, turned their energies into a call of growth on one surface, on the other, or with no selectivity. It was right for 22 of 50 published cases (44%), where always saying “no selectivity” is right for 25. Of the 25 selective cases it got 6 and had 3 backwards, and it called 9 of the other 25 selective. Where all the functionals agreed it was right for 19 of 38. On 24 further cases it got 11, as does that same guess. This tests the slabs, the energies and that rule together, and says nothing of any one energy's accuracy. The simpler comparisons of rates that are given here weren't tested themselves, and neither they nor the methods' agreement should be read as a forecast of whether or where a film grows. Each surface is one small, ideal patch, which is taken to stay as it is. A rate is that of the most reactive site that was found, however scarce, so a face with few such sites can seem as reactive as one with many. Steps, grain boundaries, dirt, later reactions, the precursor's decomposition in the gas and the growth of nuclei are left out, so a ratio of first steps' rates isn't a film's selectivity. This method's transition states missed our check against measurements: r²SCAN+rVV10 put 18 of 19, mostly of small molecules on silicon and metals, lower against the gas than experiments do, and was off by 0.38 eV on average (76% of their mean size, or 3.7 decades in a rate at 250 °C), and rev-vdW-DF2 by 0.30 eV (59%). A second check judged r²SCAN+rVV10's mean errors by pass marks that we fixed beforehand. Its measurements are mostly of small molecules, and its desorptions mostly of weakly bound ones, near 200 K. The 55 free-energy barriers to desorption from metals were 22% off, mostly too high, which passes, but is no better than guessing one value for all (rev-vdW-DF2 was 30% off, mostly too low, and misses). Without Au and Ag r²SCAN+rVV10's error is 32%, which would miss. The 31 on bare oxides and graphite were 18% off, which passes (rev-vdW-DF2 was 29% off, and misses). The 20 prefactors of desorption were 1.5 decades off, mostly too high, which only just passes, but is no better than guessing one value for all. The 16 free-energy barriers to a first reaction on metals were 26% off, mostly too low, which misses (rev-vdW-DF2 was 26% off, mostly too low, and misses). The 14 free-energy barriers to a layer's decomposition on metals were 51% off, mostly too high, which misses, and is no better than guessing one value for all (rev-vdW-DF2 was 50% off, and misses). The worst was four times too high, in a perfect layer that left its fragments no free site, and 3 more layers gave no value. The 10 chances that a precursor reacts at a collision were 4.2 decades off, too high in 8, which misses, and is no better than guessing one value for all (rev-vdW-DF2 was 4.0 decades off, too high in 8, and misses). About half of those references are our estimates from the dose that saturates a face, whereas the calculation is for its best site. The 12 chances that H₂ or CH₄ reacts at a collision with a metal were 1.6 decades off, too high in 12, which passes (rev-vdW-DF2 was 1.0 decades off, too high in 10, and passes). The 43 full layers' densities were 27% off, which misses. On metals the outcome was right for 42 of 43 molecules that react on heating, and 18 of 27 that leave whole, which misses. Another 5 of its slowest cases hadn't ended. No rate was checked for a precursor of Mo, Ru or Hf, on a native oxide, or for any precursor on a layer. The Si₃N₄ slab isn't in its lowest form. The values here count from the slab as it was prepared, unless they say otherwise.", "definitions": "Energies are electronic ones, in eV, with no zero-point term. A binding energy, a top and a reaction energy count from the surface and the molecule apart, and are negative where they lie lower. A reaction's top is its highest saddle, or what stands in for one, and its products may lie higher still. Its barrier is that top above the whole molecule's bound state, as it's given. No barrier was searched between that state and the gas or a path's start, so the desorption barrier is taken as the binding's size. A reaction's values are those of the site where its path was followed, and its product may lie lower at another. A table of the fastest reaction's rates takes each method's own fastest at each temperature. But on a layer each reaction's way in from the gas was followed too, and gives the top where it's the harder step. A layer's loss counts from the intact layer, with any co-reactant apart. It's that of one of the better-held molecules, so a weaker one may go sooner, and the last ones later. A method that has no value for it is given r²SCAN+rVV10's in the fates. Those and the uptakes are a freshly dosed layer's, before any co-reactant. A star marks what is bound to the surface, and ·H a molecule or ligand that has taken up a hydrogen.", "rates": {"about": "Rates are by transition-state theory, from each named method's energies on r²SCAN+rVV10's structures, with a value for each temperature. The spread is the range of the methods' logarithms. rev-vdW-DF2 and optB88-vdW are close kin, so their agreement shows little. Gases are ideal, with their translation, rigid rotation, symmetry number and spin. Calculated vibrations are r²SCAN+rVV10's harmonic ones, of the whole molecule and of the surface's light atoms that it engages. A small imaginary one counts as real, and any under 50 cm⁻¹ is raised to that. Estimated vibrations come from a rule of ours, which turns a gas's rigid motions into soft vibrations and is fitted to calculated ones, so their prefactors are only typical ones. On 919 calculated states, most of them outside that fit, it misses the free energy's thermal part by 12% on average (about 13-fold in a rate at 280 °C), and by far more with bulky ligands, so it's shifted to match a like calculated state where there is one. For a bulky precursor that is bonded or reacting on an insulator's layer, that shift instead comes from fits of ours to how tightly its structure is held, made on about 4,000 calculated states. With each face left out in turn, they miss those states' thermal part by 5% on average (about threefold in a rate at 250 °C). They're less sure in the most crowded states, and at a top that is no saddle. On a conductor's layer the same fits are used, and are less sure, since they were made on insulators. They're corrected there by half of their mean miss on the clean face, for that precursor or else for others. Every site is taken to cover 0.2 nm², to match the calculated one, to ignore its neighbours and to trap each molecule that strikes it while it's empty. Desorption follows from that by detailed balance. “At once” marks a constant over kT/h, about 10¹³ s⁻¹, where this theory fails and no spread is given. A reaction's rate is how fast an unreacted site is converted for good, if that were its only reaction. A product can fall back until its by-product leaves, or until a further step uses it up, which is assumed to take a second. Only the time that a site spends unreacted is counted, so a rate can exceed that step's. A layer's group that leaves as a molecule counts as lost only once it's in the gas. An H atom that splits off an arriving molecule on a metal is assumed not to return. The rate includes the wait for a molecule, so it can't exceed the collisions, and methods that all reach that limit may still differ on the barrier. Tunnelling, other conformers and a weakly bound molecule's free gliding are left out, so the spread isn't the whole error. These are single steps on an ideal face, and not rates of growth.", "celsius": [150, 250, 350], "pressures_Pa": {"precursor": 10, "inhibitor": 100, "co-reactant": 100}}, "surfaces": {"W(110)": {"is": "bare W(110)", "work_function_eV": {"r²SCAN+rVV10": 4.99}}, "Si₃N₄": {"is": "amorphous Si₃N₄ with 4.3 NH₂ and 4.3 NH per nm²", "note": "This is one patch of 1.2 nm² of one glass, whose sites differ from each other and from other patches'. Its top has tetrahedra that share an edge, which may be unusually reactive.", "slab's_band_edges_from_the_vacuum_eV": {"r²SCAN+rVV10": {"highest_filled": -4.53, "lowest_empty": -0.76}, "HSE06-D3(BJ)": {"highest_filled": -5.15, "lowest_empty": -0.75}}}}, "precursor_on_the_clean_surfaces": {"W(110)": {"doubts": ["Some of these results are doubtful; see the notes after them."], "whole_molecule": {"held_by": "4 bonds between its Mo and the face's W, 8 bonds between its C and the face's W and 2 bonds between its H and the face's W", "shortest_distances_Å": {"its Mo to the face's W": 2.56, "its C to the face's W": 2.13, "its H to the face's W": 1.91}, "its_most_stretched_bond": "Mo–C, by 105%", "bader_charge_of_the_bound_molecule_e": -1.54, "binding_energy_eV": {"r²SCAN+rVV10": -5.46, "rev-vdW-DF2": -4.85, "optB88-vdW": -4.62, "spread": "0.84 eV (15%)"}, "vibrations": "calculated", "desorption": {"log10_prefactor_per_second_at_250_C": 18.5, "log10_rate_constant_per_second": {"r²SCAN+rVV10": [-47.4, -34.8, -26.3], "rev-vdW-DF2": [-40.1, -28.9, -21.3], "optB88-vdW": [-37.4, -26.7, -19.5], "spread": [10.0, 8.1, 6.8]}}}, "fastest_reaction_by_r²SCAN+rVV10_at_250_C": {"equation": "MoCp₂H₂ → MoH(C₅H₅)₂* + H*", "doubts": ["Some of these results are doubtful; see the notes after them."], "sort": "scission of its Mo–H bond", "lengths_at_its_top_Å": {"Mo–H, parting": 2.65}, "bader_charge_of_the_gas's_atoms_at_its_end_e": -1.84, "reaction_energy_eV": {"r²SCAN+rVV10": -5.64, "rev-vdW-DF2": -4.98, "optB88-vdW": -4.74, "spread": "0.90 eV (16%)"}, "vibrations": "calculated", "log10_prefactor_per_second_at_250_C": 13.7, "notes_on_the_results": {"doubts": ["By r²SCAN+rVV10 at 250 °C its H could return within a second, so its rate holds only if that H is carried off."]}}, "other_reactions": [{"equation": "MoCp₂H₂ → MoC₁₀H₁₀* + H* + H*, in which further bonds part too", "r²SCAN+rVV10": {"reaction_energy_eV": -4.5}, "notes_on_the_results": {"doubts": ["No barrier was found.", "Bonds other than its own changed too, and the energies include that."]}}], "notes_on_the_results": {"doubts": ["The bound molecule has a bond far longer than in the gas (Mo–C, by 105%), so it's only loosely called whole. Its binding, and the barriers that count from it, are those of a molecule that has already opened or partly come apart."]}}, "Si₃N₄": {"cell": "1.16 nm², 105 atoms before the gas, 1×1 k-points and 510 eV", "whole_molecule": {"held_by": "1 dihydrogen bond between its H and the face's H", "shortest_distances_Å": {"its H to the face's H": 1.98}, "bader_charge_of_the_bound_molecule_e": 0.03, "binding_energy_eV": {"r²SCAN+rVV10": -0.87, "rev-vdW-DF2": -0.76, "optB88-vdW": -0.96, "ωB97M-V": -0.96}, "vibrations": "calculated", "desorption": {"log10_prefactor_per_second_at_250_C": 17.2, "log10_rate_constant_per_second": {"r²SCAN+rVV10": [8.2, 9.9, 11.1], "rev-vdW-DF2": [9.5, 11.0, 11.9], "optB88-vdW": [7.1, 9.1, 10.4], "HSE06-D3(BJ)": [6.7, 8.7, 10.1], "ωB97M-V": [7.1, 9.1, 10.3], "spread": [2.8, 2.3, 1.8]}}}, "fastest_reaction_by_r²SCAN+rVV10_at_250_C": {"equation": "N–H* + MoCp₂H₂ → N–MoH₂(C₅H₅)* + CpH", "sort": "exchange of its C₅H₅ with the face's N–H", "lengths_at_its_top_Å": {"N–H, parting": 1.36, "H–C, forming": 1.33, "Mo–N, forming": 2.17}, "reaction_energy_with_the_by_product_in_the_gas_eV": {"r²SCAN+rVV10": 1.8, "rev-vdW-DF2": 1.73, "optB88-vdW": 1.5, "HSE06-D3(BJ)": 1.7, "ωB97M-V": 1.82, "spread": "0.32 eV (18%)"}, "the_same_with_the_product_settled_to_a_lower_form_which_the_rates_do_not_use_eV": {"r²SCAN+rVV10": 1.36, "rev-vdW-DF2": 1.35, "optB88-vdW": 1.15, "HSE06-D3(BJ)": 1.21, "ωB97M-V": 1.31, "spread": "0.21 eV (15%)"}, "desorption_barrier_of_the_by_product_eV": {"r²SCAN+rVV10": 1.24, "rev-vdW-DF2": 1.16, "optB88-vdW": 1.24, "HSE06-D3(BJ)": 1.14, "ωB97M-V": 1.03, "spread": "0.21 eV (17%)"}, "vibrations": "calculated", "log10_prefactor_per_second_at_250_C": 11.7}, "other_reactions": [{"equation": "N–H* + MoCp₂H₂ → N–MoH(C₅H₅)₂* + H₂", "r²SCAN+rVV10": {"reaction_energy_with_the_by_product_in_the_gas_eV": -0.03}}]}}, "inhibitor_on_the_clean_surfaces": {"W(110)": {"doubts": ["Some of these results are doubtful; see the notes after them."], "whole_molecule": {"held_by": "1 bond between its C and the face's W and 3 bonds between its O and the face's W", "shortest_distances_Å": {"its C to the face's W": 2.2, "its O to the face's W": 2.11}, "its_most_stretched_bond": "C–O, by 21%", "bader_charge_of_the_bound_molecule_e": -1.06, "binding_energy_eV": {"r²SCAN+rVV10": -2.12, "rev-vdW-DF2": -1.82, "optB88-vdW": -1.83, "spread": "0.30 eV (14%)"}, "vibrations": "calculated", "desorption": {"log10_prefactor_per_second_at_250_C": 18.9, "log10_rate_constant_per_second": {"r²SCAN+rVV10": [-5.9, -1.2, 2.0], "rev-vdW-DF2": [-2.4, 1.7, 4.5], "optB88-vdW": [-2.5, 1.6, 4.4], "spread": [3.5, 2.9, 2.5]}}}, "fastest_reaction_by_r²SCAN+rVV10_at_250_C": {"equation": "AcOH → OAc* + H*, by O–H scission", "sort": "scission of its O–H bond", "lengths_at_its_top_Å": {"O–H, parting": 1.28}, "bader_charge_of_the_gas's_atoms_at_its_end_e": -1.18, "vibrations": "calculated and estimated", "log10_prefactor_per_second_at_250_C": 15.1}, "other_reactions": [{"equation": "AcOH → C₂H₃O₂* + H*, by C–H scission", "doubts": ["Some of these results are doubtful; see the notes after them."], "notes_on_the_results": {"doubts": ["Its reaction energy is that of a lower form of the product, to which no way was calculated."]}}], "notes_on_the_results": {"doubts": ["The bound molecule has a bond far longer than in the gas (C–O, by 21%), so it's only loosely called whole."]}}, "Si₃N₄": {"cell": "1.16 nm², 105 atoms before the gas, 1×1 k-points and 540 eV", "whole_molecule": {"held_by": "1 hydrogen bond between its H and the face's N and 2 hydrogen bonds between its O and the face's H", "shortest_distances_Å": {"its H to the face's N": 1.56, "its O to the face's H": 1.89}, "its_most_stretched_bond": "O–H, by 8%", "bader_charge_of_the_bound_molecule_e": -0.1, "binding_energy_eV": {"r²SCAN+rVV10": -1.02, "rev-vdW-DF2": -0.93, "optB88-vdW": -1.04, "HSE06-D3(BJ)": -1.05, "ωB97M-V": -0.95, "spread": "0.12 eV (12%)"}, "vibrations": "calculated", "desorption": {"log10_prefactor_per_second_at_250_C": 18.2, "log10_rate_constant_per_second": {"r²SCAN+rVV10": [6.9, 9.0, 10.5], "rev-vdW-DF2": [7.9, 9.9, 11.2], "optB88-vdW": [6.6, 8.9, 10.3], "HSE06-D3(BJ)": [6.5, 8.8, 10.3], "ωB97M-V": [7.8, 9.8, 11.1], "spread": [1.4, 1.1, 0.9]}}}, "fastest_reaction_by_r²SCAN+rVV10_at_250_C": {"equation": "NH₂* + AcOH → OAc* + NH₃", "doubts": ["Some of these results are doubtful; see the notes after them."], "sort": "condensation of its O–H with the face's N–H group", "lengths_at_its_top_Å": {"O–H, parting": 1.55, "H–N, forming": 1.07, "Si–O, forming": 2.17}, "reaction_energy_with_the_by_product_in_the_gas_eV": {"r²SCAN+rVV10": -0.68, "rev-vdW-DF2": -0.58, "optB88-vdW": -0.68, "HSE06-D3(BJ)": -0.63, "ωB97M-V": -0.69, "spread": "0.11 eV (16%)"}, "desorption_barrier_of_the_by_product_eV": {"r²SCAN+rVV10": 0.33, "rev-vdW-DF2": 0.28, "optB88-vdW": 0.34, "HSE06-D3(BJ)": 0.29, "ωB97M-V": 0.34, "spread": "0.06 eV (18%)"}, "vibrations": "calculated and estimated", "log10_prefactor_per_second_at_250_C": 13.3, "notes_on_the_results": {"doubts": ["Its top has no imaginary vibration among the atoms that were moved, so it's very flat, or needs more of the face to move."]}}, "other_reactions": [{"equation": "AcOH → OAc* + H*, by O–H scission, opening one of the face's Si–N bonds", "notes_on_the_results": {"doubts": ["At 250 °C its product mostly falls back."]}}]}}, "inhibitor_layers": {"W(110)": {"molecules_in_the_cell": 11, "molecules_per_nm2": 7.4, "height_Å": 4.7, "bonds_to_the_face": {"O–W": {"for_each_molecule": 1.9, "mean_Å": 2.08}}, "share_of_the_face_hidden_from_above": 0.98, "widest_opening_from_above_Å": 0.5, "widest_opening_with_one_missing_Å": 0.9, "energy_of_adding_the_first_eV": {"r²SCAN+rVV10": -2.27, "rev-vdW-DF2": -2.1, "optB88-vdW": -2.2, "spread": "0.17 eV (7%)"}, "loss_by_heat": {"equation": "C₂H₃O₂* → C₂H₃O* + O*", "doubts": ["An acid's layer on a metal may also decompose by C–H scission, which wasn't searched, and so may go far sooner than this.", "Some of these results are doubtful; see the notes after them."], "reaction_energy_eV": {"r²SCAN+rVV10": 2.0, "rev-vdW-DF2": 1.94, "optB88-vdW": 1.96, "spread": "0.06 eV (3%)"}, "vibrations": "calculated and estimated", "log10_rate_of_crossing_its_top_per_molecule_per_second": {"r²SCAN+rVV10": [-12.4, -7.5, -4.1], "rev-vdW-DF2": [-11.5, -6.8, -3.5], "optB88-vdW": [-12.0, -7.2, -3.9], "spread": [0.9, 0.7, 0.6]}, "notes_on_the_results": {"doubts": ["By r²SCAN+rVV10 at 250 °C its product mostly falls back, so its rate of crossing is an upper limit on its decomposing by this path.", "In C₂H₃O₂* → C₂H₃O* + O* nothing was followed to the gas. Its products lie where the path ended, which may be far above their lowest places. So the molecule may decompose nearly as fast as it crosses that top.", "The layer is crowded, in that its weakest molecule gains 1.5 eV less than a lone one in r²SCAN+rVV10. Any one molecule's loss can relieve that, so a fast loss may only thin the layer."]}}, "loss_by_H₂": {"equation": "C₂H₃O₂* + H₂ → AcOH + H*", "doubts": ["Some of these results are doubtful; see the notes after them."], "reaction_energy_with_the_by_product_in_the_gas_eV": {"r²SCAN+rVV10": 1.76, "rev-vdW-DF2": 1.6, "optB88-vdW": 1.8, "spread": "0.20 eV (11%)"}, "vibrations": "calculated", "log10_rate_per_molecule_per_second": {"r²SCAN+rVV10": [-16.1, -12.2, -9.5], "rev-vdW-DF2": [-16.7, -12.7, -10.0], "optB88-vdW": [-17.1, -13.0, -10.2], "spread": [1.0, 0.8, 0.7]}, "notes_on_the_results": {"doubts": ["The layer is crowded, in that its weakest molecule gains 1.5 eV less than a lone one in r²SCAN+rVV10. Any one molecule's loss can relieve that, so a fast loss may only thin the layer."]}}}, "Si₃N₄": {"form": "a layer of C₂H₃O₂ from AcOH, held by O–Si bonds, in place of some of the face's NH₂ (AcOH + NH₂* → C₂H₃O₂* + NH₃)", "molecules_in_the_cell": 5, "molecules_per_nm2": 4.3, "height_Å": 2.9, "bonds_to_the_face": {"O–Si": {"for_each_molecule": 1.0, "mean_Å": 1.67}}, "hydrogen_bonds": {"the face's N–H to its O": {"for_each_molecule": 0.6, "mean_Å": 2.16}}, "share_of_the_face_hidden_from_above": 0.73, "widest_opening_from_above_Å": 3.4, "widest_opening_with_one_missing_Å": 3.4, "face's_protons_left_in_the_cell": {"N–H": 5}, "energy_of_adding_the_first_eV": {"r²SCAN+rVV10": -0.74, "rev-vdW-DF2": -0.68, "optB88-vdW": -0.79, "HSE06-D3(BJ)": -0.7, "ωB97M-V": -0.77, "spread": "0.11 eV (15%)"}, "loss_by_heat": {"equation": "C₂H₃O₂* + H* → AcOH", "doubts": ["Some of these results are doubtful; see the notes after them."], "note": "In r²SCAN+rVV10 its top is crossed far faster than this, and the rate is set by the escape of what leaves.", "reaction_energy_with_the_by_product_adsorbed_eV": {"r²SCAN+rVV10": 1.95, "rev-vdW-DF2": 1.85, "optB88-vdW": 1.94, "HSE06-D3(BJ)": 1.97, "ωB97M-V": 2.05, "spread": "0.20 eV (10%)"}, "reaction_energy_with_the_by_product_in_the_gas_eV": {"r²SCAN+rVV10": 4.13, "rev-vdW-DF2": 3.84, "optB88-vdW": 4.05, "HSE06-D3(BJ)": 4.16, "ωB97M-V": 4.24, "spread": "0.40 eV (10%)"}, "vibrations": "calculated", "log10_rate_per_molecule_per_second": {"r²SCAN+rVV10": [-30.1, -20.9, -14.6], "rev-vdW-DF2": [-26.7, -18.1, -12.3], "optB88-vdW": [-29.2, -20.1, -14.0], "HSE06-D3(BJ)": [-30.4, -21.1, -14.9], "ωB97M-V": [-31.4, -21.9, -15.5], "spread": [4.7, 3.8, 3.2]}, "notes_on_the_results": {"doubts": ["One of its bonds parts where no saddle was located, so its saddle is that of another stage.", "Its saddle is very loose, or another motion's.", "The layer is crowded, in that its weakest molecule gains 0.3 eV less than a lone one in r²SCAN+rVV10. Any one molecule's loss can relieve that, so a fast loss may only thin the layer."]}}, "loss_by_H₂": {"equation": "C₂H₃O₂* + H₂ → AcOH + H*", "doubts": ["Some of these results are doubtful; see the notes after them."], "reaction_energy_with_the_by_product_in_the_gas_eV": {"r²SCAN+rVV10": 1.1, "rev-vdW-DF2": 0.97, "optB88-vdW": 1.14, "HSE06-D3(BJ)": 0.94}, "vibrations": "calculated", "log10_rate_per_molecule_per_second": {"r²SCAN+rVV10": [-20.7, -16.2, -13.2], "rev-vdW-DF2": [-20.1, -15.8, -12.8], "optB88-vdW": [-21.0, -16.5, -13.4], "HSE06-D3(BJ)": [-20.8, -16.4, -13.3], "ωB97M-V": [-23.3, -18.3, -15.0], "spread": [3.2, 2.5, 2.2]}, "notes_on_the_results": {"doubts": ["The layer is crowded, in that its weakest molecule gains 0.3 eV less than a lone one in r²SCAN+rVV10. Any one molecule's loss can relieve that, so a fast loss may only thin the layer."]}}}}, "precursor_on_a_full_layer": {"W(110)": {"cell": "1.48 nm², with 161 atoms in the slab and its layer, 2×2 k-points and a cutoff of 540 eV", "whole_molecule": {"held_by": "no bond or hydrogen bond, going by distances", "shortest_distances_Å": {"its H to an inhibitor's O": 2.27}, "height_of_its_Mo_above_the_undisturbed_layer's_highest_heavy_atom_Å": 4.5, "bader_charge_of_the_bound_molecule_e": -0.02, "binding_energy_eV": {"r²SCAN+rVV10": -0.51, "rev-vdW-DF2": -0.43, "optB88-vdW": -0.61, "spread": "0.18 eV (35%)"}, "vibrations": "estimated", "desorption": {"log10_rate_constant_per_second": {"r²SCAN+rVV10": [12.3, "at once", "at once"], "rev-vdW-DF2": ["at once", "at once", "at once"], "optB88-vdW": [11.1, 12.3, 13.0]}}}}, "Si₃N₄": {"cell": "1.16 nm², with 125 atoms in the slab and its layer, 1×1 k-points and a cutoff of 540 eV", "whole_molecule": {"held_by": "no bond or hydrogen bond, going by distances", "shortest_distances_Å": {"its H to an inhibitor's O": 2.33}, "height_of_its_Mo_above_the_undisturbed_layer's_highest_heavy_atom_Å": 1.6, "bader_charge_of_the_bound_molecule_e": 0.01, "binding_energy_eV": {"r²SCAN+rVV10": -0.84, "rev-vdW-DF2": -0.75, "optB88-vdW": -1.03, "HSE06-D3(BJ)": -0.91, "spread": "0.28 eV (33%)"}, "vibrations": "estimated", "desorption": {"log10_prefactor_per_second_at_250_C": 17.0, "log10_rate_constant_per_second": {"r²SCAN+rVV10": [8.4, 10.1, 11.2], "rev-vdW-DF2": [9.4, 10.9, 11.9], "optB88-vdW": [6.0, 8.2, 9.6], "HSE06-D3(BJ)": [7.6, 9.4, 10.6], "spread": [3.4, 2.7, 2.3]}}}, "other_reactions": [{"doubts": ["Its top is a structure with a sum of its reacting bonds' lengths held where, in DFT's own scan along that, the force on its spring changed sign.", "Some of these results are doubtful; see the notes after them."], "r²SCAN+rVV10": {"reaction_energy_with_the_by_product_in_the_gas_eV": 2.28}, "notes_on_the_results": {"doubts": ["Its top is a constrained structure, and no saddle.", "Other bonds changed too, or an inhibitor was pushed up, and the energies include that."]}}, {"equation": "[C₂H₃O₂]* + MoCp₂H₂ → H* + [C₂H₃O₂]MoH(C₅H₅)₂, where the inhibitor's group is in square brackets", "doubts": ["Some of these results are doubtful; see the notes after them."], "r²SCAN+rVV10": {"reaction_energy_with_the_by_product_in_the_gas_eV": 1.16}, "notes_on_the_results": {"doubts": ["The surface without what leaves was built afresh from the undisturbed layer, which gave a lower form than the search's own. No path to that form was searched."]}}]}}, "precursor_on_a_layer_with_one_molecule_missing": {"W(110)": {"cell": "1.48 nm², with 154 atoms in the slab and its layer, 2×2 k-points and a cutoff of 540 eV", "whole_molecule": {"held_by": "no bond or hydrogen bond, going by distances", "shortest_distances_Å": {"its H to an inhibitor's H": 2.15}, "height_of_its_Mo_above_the_undisturbed_layer's_highest_heavy_atom_Å": 3.6, "bader_charge_of_the_bound_molecule_e": 0.01, "binding_energy_eV": {"r²SCAN+rVV10": -0.44, "rev-vdW-DF2": -0.37, "optB88-vdW": -0.56, "spread": "0.19 eV (43%)"}, "vibrations": "estimated", "desorption": {"log10_rate_constant_per_second": {"r²SCAN+rVV10": ["at once", "at once", "at once"], "rev-vdW-DF2": ["at once", "at once", "at once"], "optB88-vdW": [11.7, 12.7, "at once"]}}}, "other_reactions": [{"equation": "MoCp₂H₂ → C₁₀H₁₁Mo* + H*, by C–H scission", "doubts": ["Its way in between the inhibitors wasn't followed all the way from the gas, and may have a higher point.", "Some of these results are doubtful; see the notes after them."], "r²SCAN+rVV10": {"reaction_energy_eV": 1.21}, "notes_on_the_results": {"doubts": ["Its product has a MoC₁₀H₁₁ with no bond to the face or the layer. Whether that would stay wasn't calculated."]}}]}, "Si₃N₄": {"cell": "1.16 nm², with 121 atoms in the slab and its layer, 1×1 k-points and a cutoff of 540 eV", "whole_molecule": {"held_by": "no bond or hydrogen bond, going by distances", "shortest_distances_Å": {"its H to an inhibitor's O": 2.46}, "height_of_its_Mo_above_the_undisturbed_layer's_highest_heavy_atom_Å": 0.9, "bader_charge_of_the_bound_molecule_e": 0.02, "binding_energy_eV": {"r²SCAN+rVV10": -0.87, "rev-vdW-DF2": -0.76, "optB88-vdW": -1.04, "HSE06-D3(BJ)": -0.91, "ωB97M-V": -1.01, "spread": "0.28 eV (32%)"}, "vibrations": "estimated", "desorption": {"log10_prefactor_per_second_at_250_C": 17.0, "log10_rate_constant_per_second": {"r²SCAN+rVV10": [8.0, 9.7, 10.9], "rev-vdW-DF2": [9.3, 10.8, 11.8], "optB88-vdW": [5.9, 8.1, 9.5], "HSE06-D3(BJ)": [7.5, 9.3, 10.5], "ωB97M-V": [6.3, 8.4, 9.8], "spread": [3.4, 2.7, 2.3]}}}, "fastest_reaction_by_r²SCAN+rVV10_at_250_C": {"equation": "[C₂H₃O₂]* + MoCp₂H₂ → H* + [C₂H₃O₂]MoH(C₅H₅)₂, where the inhibitor's group is in square brackets", "doubts": ["Its way in between the inhibitors wasn't followed all the way from the gas, and may have a higher point.", "Some of these results are doubtful; see the notes after them."], "sort": "an attack at the O that anchors the inhibitor, with a ligand going to the face's Si", "lengths_at_its_top_Å": {"Mo–H, parting": 2.4, "O–Si, parting": 2.03, "Mo–O, forming": 2.71, "H–Si, forming": 1.53}, "reaction_energy_with_the_by_product_in_the_gas_eV": {"r²SCAN+rVV10": 1.08, "rev-vdW-DF2": 0.98, "optB88-vdW": 1.01, "HSE06-D3(BJ)": 1.23, "ωB97M-V": 1.2, "spread": "0.25 eV (23%)"}, "vibrations": "estimated", "log10_prefactor_per_second_at_250_C": 11.1, "notes_on_the_results": {"doubts": ["Its saddle wasn't followed down to the reactants and the products.", "The surface without what leaves was built afresh from the undisturbed layer, which gave a lower form than the search's own. No path to that form was searched."]}}}}, "comparison": {"about": "These are calculated steps on ideal slabs, and no forecast of whether or where a film grows, even where the methods agree. A rule that we built on such steps called 22 of 50 published cases of selective deposition rightly (44%), where always saying “no selectivity” gets 25. What follows comes from the same states as the rates above. The precursor's uptake is how often an empty site gains it for at least a second. Where the bound molecule stays that long, every collision is assumed to count, less any that a calculated saddle before that state turns back. Otherwise it's the collisions times the chance of its likeliest reaction that leaves its central atom there. It has a range where a product can fall back or carry that atom off, or where the whole molecule, if it ignored its neighbours, would fill most sites but leaves within a second, as the further step that uses that state up takes a second or no time. Where r²SCAN+rVV10 has a by-product leave within that second, its calculated exit is the further step, and gives no range. By our own criterion the inhibitor stays where a lone molecule takes the layer's form within 100 s at 100 Pa, and then can't return to the gas within a second. A form that loses an H to a metal, or an acidic one to a bare metallic nitride's N or a metal's adsorbed O (whose hop to the metal is assumed), stays instead unless it's over 0.2 eV uphill in free energy, with that H adsorbed or gone as H₂ at 0.1 Pa, and always where we lack the H's energy. The layer is then taken to be complete, unless heat removes one of its molecules, or takes one over the top of a scission on a metal (other than a β hydrogen's), within a second, which may only thin it, and the precursor then has no rate. Nor has it where a form that wouldn't last crosses such a top, or loses one of two fragments other than H, sooner than it returns to the gas. Otherwise, where no form stays the surface is taken to be clean, though a few molecules may still break there, and where only another form does, whose layer wasn't calculated, the precursor has no rate. A layer is full by our own cut-off on what a further molecule gains, and a missing molecule's site is as it was before the inhibitor came. Further bonds, cross-links and reactions of a molecule's leftover ligands are left out, and only a few sorts of loss were searched. A form that has given off a by-product is assumed not to return, though on a hydroxylated oxide it might, by taking a neighbouring OH's proton.", "the_inhibitor's_fate": {"W(110)": {"note": "These leave out a possible way of decomposing, which wasn't searched.", "r²SCAN+rVV10": ["stays", "stays", "stays"], "rev-vdW-DF2": ["stays", "stays", "stays but may not fill its layer"], "optB88-vdW": ["stays", "stays", "stays"]}, "Si₃N₄": {"r²SCAN+rVV10": ["stays", "stays", "stays"], "rev-vdW-DF2": ["stays", "stays", "stays"], "optB88-vdW": ["stays", "stays", "stays"], "HSE06-D3(BJ)": ["stays", "stays", "stays"], "ωB97M-V": ["stays", "stays", "stays"]}}, "log10_of_the_precursor's_uptake_on_W(110)_over_that_on_Si₃N₄": {"without the inhibitor": {"r²SCAN+rVV10": [21.8, 18.7, 16.6], "rev-vdW-DF2": [21.3, 18.3, 16.2], "optB88-vdW": [18.5, 16.1, 14.3], "spread": [2.6, 2.3]}}, "at_250_C": {"the inhibitor": "By r²SCAN+rVV10, on W(110) the inhibitor stays, and on Si₃N₄ it stays. On W(110) the layer may decompose far sooner than calculated, by a scission that wasn't searched.", "without the inhibitor": "By r²SCAN+rVV10, on W(110) the precursor binds by 5.5 eV and stays, and is assumed to be taken up at every collision, which is an upper limit, as any barrier on its way in is left out. On W(110) its bound state already has a bond far longer than in the gas, and so is partly reacted. On Si₃N₄ the precursor is taken up by reacting (N–H* + MoCp₂H₂ → N–MoH₂(C₅H₅)* + CpH), at under 10^-10 s⁻¹. Its calculated uptake is at least tenfold faster on W(110) by all 3 methods."}}}